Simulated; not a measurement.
{"formula": "RbK2NaI4", "space_group": "P2/m", "property": "electric field gradients and quadrupole couplings", "method": {"name": "r²SCAN+rVV10", "program": "dft", "known_error": "In our tests on 74 crystals, 83 quadrupole couplings of various elements lay typically 10% from the measured ones, and within 25% four times in five, though small ones can be far off."}, "notes": ["The gradients are for atoms at rest. Vzz is the tensor's principal value of largest size. A coupling is the size of eQVzz/h, for the isotope's tabulated quadrupole moment Q (Stone, IAEA, INDC(NDS)-0833, 2021). A site's number counts its element's sites in the structure's order.", "Spin–orbit coupling is left out, which can move the gradients at and beside I. In our tests it moved some heavy elements' by next to nothing, and Bi's in Bi₂Se₃ by over half.", "The remaining notes are on the crystal's structure and ground state.", "The gap of a halide in r²SCAN+rVV10 is typically 25 to 35% too narrow, by our tests.", "With spin–orbit coupling a gap in r²SCAN+rVV10 is usually too narrow, so it needn't be nearer the real one than the gap without."], "values": {"sites": {"Rb": {"Vzz_1e21_V_per_m2": -1.12, "asymmetry": 0.33, "isotope": "87Rb", "quadrupole_coupling_size_MHz": 3.62, "highest_NQR_line_MHz": 1.84}, "K1": {"Vzz_1e21_V_per_m2": -0.3, "asymmetry": 0.1, "isotope": "39K", "quadrupole_coupling_size_MHz": 0.442, "highest_NQR_line_MHz": 0.222}, "K2": {"Vzz_1e21_V_per_m2": 0.36, "asymmetry": 0.41, "isotope": "39K", "quadrupole_coupling_size_MHz": 0.529, "highest_NQR_line_MHz": 0.272}, "Na": {"Vzz_1e21_V_per_m2": 0.089, "asymmetry": 0.22, "isotope": "23Na", "quadrupole_coupling_size_MHz": 0.223, "highest_NQR_line_MHz": 0.112}, "I1": {"Vzz_1e21_V_per_m2": -6.24, "asymmetry": 0.08, "Vzz_axis": "along its bonds to K and Rb", "isotope": "127I", "quadrupole_coupling_size_MHz": 104, "highest_NQR_line_MHz": 31.1}, "I2": {"Vzz_1e21_V_per_m2": 6.29, "asymmetry": 0.03, "Vzz_axis": "along its bonds to K and Na", "isotope": "127I", "quadrupole_coupling_size_MHz": 105, "highest_NQR_line_MHz": 31.4}}}, "structure": {"cell": {"a": 8.493, "b": 4.904, "c": 8.552, "beta": 109.3}, "sites": [["Rb", "1a", 0, 0, 0], ["K", "1e", 0.5, 0.5, 0], ["K", "1g", 0.5, 0, 0.5], ["Na", "1f", 0, 0.5, 0.5], ["I", "2m", 0.238, 0, 0.7304], ["I", "2n", 0.2489, 0.5, 0.2675]], "relaxed_in": "r²SCAN+rVV10", "starting_structure": "a calculated one from the Alexandria database"}, "ground_state": {"method": "r²SCAN+rVV10", "program": "dft", "energy_above_hull_meV_per_atom": 22, "magnetic_order": "none"}, "notes_on_the_results": {"notes": ["By Löwdin's projections, I1's p orbital along the axis of Vzz holds 1.92 electrons, and the two across it 1.91 each on average; I2's p orbital along the axis of Vzz holds 1.91 electrons, and the two across it 1.92 each on average. These counts move charge from anions to cations, so they compare only between sites with like neighbours, and to about 0.03 electron. In our tests an imbalance of under 0.2 electron followed the gradient poorly."]}, "run_times": {"this_property": ["r²SCAN+rVV10 single point with electric field gradients (8 atoms, 120 k-points): 27 s on 4 vCPUs (Intel Xeon).", "r²SCAN+rVV10 single point (8 atoms, 120 k-points): 34 s on 4 vCPUs (Intel Xeon).", "Together these used 4.1 vCPU-minutes."]}}